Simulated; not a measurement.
{"formula": "K3AgAu2Cl9", "space_group": "P-3m1", "property": "relaxed structure and formation energy", "method": {"name": "r²SCAN+rVV10", "program": "dft"}, "notes": ["A learned potential took the relaxation's first steps, and DFT finished it. No distortion of lower symmetry was looked for, except any that an order of spins or orbitals brings, so the crystal may be unstable against one.", "The values with spin–orbit coupling rest on a further run, with no atom moved. All the others leave it out.", "The hull is built from a list of measured and predicted phases of these elements, in the same method. Most of those were relaxed by a learned potential and then loosely by DFT, which in a few left the potential's cell as it was.", "In our tests the cohesive energies of 22 transition metals missed by 0.4 eV per atom on average, and a compound carries its elements' errors in proportion.", "The states at the Fermi level are averaged over about 0.1 eV.", "A label such as K1 counts that element's sites, in the structure's order.", "The formation energy is relative to bcc K, fcc Ag, fcc Au and Cl₂ molecules.", "Our list of phases has no other structure of this formula, so none was compared."], "caution": "Some of these results are doubtful; see the notes after them.", "structure": {"cell": {"a": 7.123, "c": 8.723}, "sites": [["K", "1a", 0, 0, 0], ["K", "2d", "1/3", "2/3", 0.3463], ["Ag", "1b", 0, 0, 0.5], ["Au", "2d", "1/3", "2/3", 0.8361], ["Cl", "3e", 0.5, 0, 0], ["Cl", "6i", 0.1672, 0.8328, 0.6718]], "relaxed_in": "r²SCAN+rVV10", "before_relaxation": {"source": "a calculated one from the Alexandria database", "space_group": "P-3m1", "cell": {"a": 7.253, "c": 8.891}, "sites": [["K", "1a", 0, 0, 0], ["K", "2d", "1/3", "2/3", 0.3468], ["Ag", "1b", 0, 0, 0.5], ["Au", "2d", "1/3", "2/3", 0.836], ["Cl", "3e", 0.5, 0, 0], ["Cl", "6i", 0.1678, 0.8322, 0.6712]]}}, "values": {"formation_energy_eV_per_atom": -1.232, "energy_above_hull_meV_per_atom": 42, "cohesive_energy_eV_per_atom": 2.92, "band_gap_eV": 0.0, "states_at_fermi_level_per_eV_per_atom": 0.15, "unenhanced_sommerfeld_coefficient_mJ_per_K2_per_mol_of_atoms": 0.36, "density_g_per_cm3": 4.06, "volume_Å3_per_atom": 25.55, "magnetic_order": "none", "formation_energy_with_spin_orbit_eV_per_atom": -1.234, "band_gap_with_spin_orbit_eV": 0.0, "states_at_fermi_level_with_spin_orbit_per_eV_per_atom": 0.15, "dimensions_of_bonding": 3, "is_polar": false, "nearest_neighbours_Å": {"Au–Cl": 2.5, "Ag–Cl": 2.55, "K–Cl": 3.5}, "neighbours": {"K1": "12 Cl (6 at 3.53 and 6 at 3.56 Å) [KCl₁₂ cuboctahedron]", "K2": "12 Cl (3 at 3.50, 6 at 3.56 and 3 at 3.65 Å) [KCl₁₂ cuboctahedron]", "Ag": "6 Cl at 2.55 Å [AgCl₆ octahedron]", "Au": "6 Cl at 2.50 Å [AuCl₆ octahedron]", "Cl1": "2 Au at 2.50 Å (180° apart) and 4 K (2 at 3.56 and 2 at 3.65 Å)", "Cl2": "1 Au at 2.50 Å, 1 Ag at 2.55 Å (Au–Cl–Ag 179°) and 4 K (1 at 3.50, 1 at 3.53 and 2 at 3.56 Å)"}, "lowest_mixture_of_other_formulas": [{"formula": "KAuCl4", "space_group": "P2_1/c", "share_of_atoms": 0.667, "formation_energy_eV_per_atom": -1.166, "structure_is_from": "the Materials Project"}, {"formula": "KCl", "space_group": "Fm-3m", "share_of_atoms": 0.178, "formation_energy_eV_per_atom": -2.288, "structure_is_from": "the Materials Project"}, {"formula": "AgCl", "space_group": "Fm-3m", "share_of_atoms": 0.133, "formation_energy_eV_per_atom": -0.673, "structure_is_from": "the Materials Project"}, {"formula": "Au", "share_of_atoms": 0.022}], "energy_above_that_mixture_meV_per_atom": 42}, "notes_on_the_results": {"notes": ["Through its 6 Cl, Ag shares corners with 6 Au. Through its 6 Cl, Au shares corners with 3 Ag and 3 Au (Au–Cl–Au 180°). That count leaves out K.", "No lower state came from starting with parallel or opposed spins.", "In our runs, under 1% of the halogen-rich crystals that began from a measured structure were metals without moments. So the real crystal may distort, split its valences or take moments, and have a gap, though HSE06 seldom opened one in such a metal's own structure."], "on_the_method": {"known_error": "On compounds with a large volume per atom in our tests, it missed measured formation enthalpies by 0.06 eV per atom and volumes by 1.7% on average. Its competing phases and elements may have used any of our builds. Put on one zero, their energies agreed within 0.13 meV per atom in nine of ten, but about one magnetic run in fifty ended in another state."}}, "run_times": {"relaxation_and_ground_state": ["The learned potential PET-MAD, first guess at the structure, which DFT may not use (15 atoms): 7 s on 4 vCPUs (AMD EPYC).", "r²SCAN+rVV10 single point, 8 runs (15 atoms): from 20 s (4×4×4 k-mesh, light settings) to 45 s (4×4×4 k-mesh, spin-polarised, light settings) on 4 vCPUs (Intel Xeon), summing to 3.7 min.", "r²SCAN+rVV10 single point, 7 runs (30 atoms, 32 k-points, spin-polarised, light settings): 22 to 41 s each on 16 vCPUs (Intel Xeon), summing to 3.6 min.", "r²SCAN+rVV10 relaxation, 2 runs (15 atoms): 17 s (288 k-points, 2 steps) and 21 s (135 k-points, 7 steps) on 16 vCPUs (Intel Xeon).", "r²SCAN+rVV10 single point with band energies (15 atoms, 144 k-points, bands at 74 k-points): 30 s on 16 vCPUs (Intel Xeon).", "r²SCAN+rVV10 single point with density of states (15 atoms, 4×4×4 k-mesh, 8×8×8 k-mesh for the density of states): 20 s on 16 vCPUs (Intel Xeon).", "r²SCAN+rVV10+SOC single point with density of states (15 atoms, 4×4×4 k-mesh, 8×8×8 k-mesh for the density of states): 42 s on 16 vCPUs (Intel Xeon).", "Together these used 1.8 vCPU-hours."]}}